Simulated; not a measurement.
{"formula": "Li2Rh2US6", "space_group": "C2/m", "property": "altermagnetism and spin splitting", "method": {"name": "r²SCAN", "program": "dft", "known_error": "Its classing of a given order agreed with a second analysis for all 137 antiferromagnets in our tests, so it is as sure as the calculated order and structure."}, "notes": ["These values belong to the calculated collinear order, which may well not be the real one, and another order would have others.", "The values leave out spin–orbit coupling.", "The remaining notes are on the crystal's structure and ground state.", "A partly filled 5f shell has several states in r²SCAN, and a calculation can end in one that is up to 0.1 eV per atom above the lowest, with another gap and another ranking of the magnetic orders.", "The moments on uranium are the spins alone, without the orbital moment, which opposes the spin and is usually as large or larger. The real moments on uranium, and their order, may be quite different, or they may vanish.", "r²SCAN puts the filled 5f levels of uranium too high and the empty ones too low, so the real gap may be much wider than r²SCAN's.", "The ground state's two gaps alone don't show whether spin–orbit coupling has inverted the bands.", "r²SCAN can choose the wrong magnetic order, or give one to a crystal that really has none."], "values": {"is_altermagnet": false, "largest_spin_moment_within_a_sphere_μB": 1.71}, "structure": {"cell": {"a": 6.029, "b": 10.755, "c": 6.587, "beta": 108.33}, "sites": [["Li", "4g", 0, 0.163, 0], ["Rh", "4h", 0, 0.3345, 0.5], ["U", "2c", 0, 0, 0.5], ["S", "4i", 0.2869, 0, 0.2668], ["S", "8j", 0.2427, 0.3135, 0.2727]], "relaxed_in": "r²SCAN", "starting_structure": "a calculated one from the Alexandria database"}, "ground_state": {"method": "r²SCAN", "program": "dft", "energy_above_hull_meV_per_atom": 15, "magnetic_order": "antiferromagnetic"}, "notes_on_the_results": {"notes": ["In the calculated order, spins are opposed in all of the U–U pairs at 6.03 Å and in half at 6.16 Å. The real crystal's pattern can be another.", "It isn't an altermagnet, since a translation takes one spin's atoms to the other's, which makes the two spins' bands the same at every k-point. None of the orders that were searched is one."]}}